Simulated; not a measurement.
{"formula": "BaTaF7", "space_group": "Pa-3", "property": "point defect", "of": {"defect": "F vacancy", "site": ["F", "24d", 0.1008, 0.1348, 0.7747]}, "method": {"name": "HSE06 supercell at one k-point, with the atoms held where r²SCAN left them after a search in PBEsol, and corrected for its size", "program": "VASP 6.6.1, with our DFT code for the band gap and the permittivities, and pydefect 0.10.1 for the correction", "known_error": "Seven anion vacancies' levels were 0.5 eV from measured ones on average."}, "notes": ["The remaining notes are on the crystal's structure and ground state.", "The gap of a halide in r²SCAN is typically 25 to 35% too narrow, by our tests."], "caution": "Some of these results are doubtful; see the notes after them.", "values": {"host_band_gap_eV": 8.06, "stable_charges": [1, 0], "transition_levels": [{"charges": "+1/0", "above_valence_band_eV": 6.64, "below_conduction_band_eV": 1.42}]}, "structure": {"cell": {"a": 9.908}, "sites": [["Ba", "4a", 0, 0, 0], ["Ba", "4b", 0.5, 0.5, 0.5], ["Ta", "8c", 0.2234, 0.2234, 0.2234], ["F", "8c", 0.3358, 0.3358, 0.3358], ["F", "24d", 0.0529, 0.1178, 0.2561], ["F", "24d", 0.1008, 0.1348, 0.7747]], "relaxed_in": "r²SCAN", "starting_structure": "a calculated one from the Materials Project"}, "ground_state": {"method": "r²SCAN", "program": "our DFT code", "energy_above_hull_meV_per_atom": 0, "magnetic_order": "none"}, "notes_on_the_results": {"notes": ["Charges from +1 to −1 were calculated, in a supercell of 72 atoms whose images lie 9.9 Å apart. There, at one mean-value k-point, away from Γ, VASP relaxed eight defect structures with PBEsol, and then, with r²SCAN, the best at each charge that the defect held. A relaxation stops, often at its first step in the second functional, once it is predicted to gain under 4 meV more in the first or 8 meV in the second, and that gain is counted. One that runs out of steps may have up to 50 meV left. The size correction (after Kumagai and Oba) uses a static permittivity of 10.0. Of three sites it is on the one that is lowest at a charge of +1, by 0.03 and 0.48 eV in PBEsol. Its other charges were started only there, and on another site its levels may differ.", "VASP then ran HSE06 on three of the defect's structures and on the perfect cell, with the atoms held. Those are the states that were stable in r²SCAN or might become so, and the hybrid hasn't tested any other charge. The valence-band top is the perfect cell's highest level, moved by r²SCAN's step from its k-point to the true top, and the gap of 8.1 eV is HSE06's by our DFT code. These values leave out spin–orbit coupling, which narrows the ground state's gap by 0.06 eV.", "As the Fermi level rises through the gap, the defect's charge goes from +1 to 0. (+1/0) lies 6.64 eV above the valence-band top and 1.42 eV below the conduction-band bottom. No negative state was found to be stable in the gap (though the crossing (0/−1) lies only 0.35 eV inside the conduction band).", "Counting from the valence-band top, the study from r²SCAN's energies, in the same gap, has (+1/0) at 6.63 eV; (0/−1) at 8.02 eV.", "At a charge of +1, one F atom nearby moves 1.9 Å, into the empty site (so that the vacancy is then on that atom's site), and then has 1 Ta at 1.88 Å. At a charge of 0, with one unpaired electron and 91% of the atoms' spin on one Ta, its nearest Ta (at first 1.93 Å away) moves about 0.2 Å outwards.", "At a charge of +1 the vacancy has moved from the site that is named to a neighbouring one, which may be of another kind. Only the nearest neighbours are listed, so longer bonds may be left out.", "HSE06 often makes so wide a gap too narrow, by a few tenths of an eV or, in the widest, by over 2 eV, so levels may lie further from one edge or both than is given, and one just inside the true gap may be missed.", "The remaining notes are on the crystal's structure and ground state.", "Learned potentials relaxed some other structures of this formula and put them higher, and DFT didn't calculate them, so one may still be lower."]}, "run_times": {"this_property": ["Our DFT code, r²SCAN single point (72 atoms, 3×3×3 k-mesh): 11 s on 16 vCPUs (AMD EPYC).", "Our DFT code, HSE06 single point with band energies (72 atoms, 2×2×2 k-mesh, bands at 2 k-points): 5.7 min on 32 vCPUs (AMD EPYC).", "Our DFT code, r²SCAN single point with band energies (72 atoms, 3×3×3 k-mesh, bands at 4 k-points): 15 s on 16 vCPUs (AMD EPYC).", "Our DFT code, r²SCAN DFPT Γ-point phonons, permittivity and Born charges with their ground state (72 atoms, 3×3×3 k-mesh, further k-points of its own for the field's response): 5.8 min on 16 vCPUs (AMD EPYC).", "pydefect, finite-size charge corrections, 9 runs: 2 to 3 s each on 4 vCPUs (Intel Xeon), summing to 19 s.", "Its runs, timed or not, include those on the perfect crystal, and the semilocal search for the defect's structures."]}}